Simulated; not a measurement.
{"formula": "RbK2PuI8", "space_group": "P-1", "property": "magnetic ground state among collinear orders", "method": {"name": "r²SCAN+U (U = 1 eV on Pu)", "program": "dft", "known_error": "Our tests don't give its error for the magnetic order of a compound of Np or Pu, and it can choose the wrong order, or give one to a crystal that really has none."}, "notes": ["The moments are spins alone, and a site's is that within a sphere whose radius is about 0.4 of its atom's shortest bond.", "A label such as I1 counts that element's sites, in the structure's order.", "The values with spin–orbit coupling rest on a further run, with no atom moved and the spins started along c. All the others leave it out. A small change in an actinide's spin doesn't show that the coupling matters little.", "The moments on plutonium are the spins alone, without the orbital moment, which opposes the spin and is usually as large or larger. The real moments on plutonium, and their order, may be quite different, or they may vanish."], "caution": "Some of these results are doubtful; see the notes after them.", "structure": {"cell": {"a": 6.488, "b": 8.319, "c": 10.265, "alpha": 89.64, "beta": 72.1, "gamma": 88.04}, "sites": [["Rb", "1a", 0, 0, 0], ["K", "2i", 0.3566, 0.5276, 0.3247], ["Pu", "1f", 0.5, 0, 0.5], ["I", "2i", 0.1774, 0.2732, 0.6207], ["I", "2i", 0.1823, 0.7554, 0.6507], ["I", "2i", 0.2469, 0.4993, 0.0032], ["I", "2i", 0.4006, 0.9718, 0.2294]], "relaxed_in": "r²SCAN+U (U = 1 eV on Pu)", "starting_structure": "a calculated one from the Alexandria database"}, "values": {"magnetic_order": "antiferromagnetic", "kind_of_order_is_decided_in_this_method": false, "net_moment_μB_per_formula_unit": 0.0, "site_moments_μB": {"Pu": [4.51, -4.51], "I1": [0.05, -0.05], "I2": [0.05, -0.05], "I4": [0.06, -0.06]}, "with_spin_orbit": {"sizes_of_spin_moments_μB": {"Pu": 4.27}, "net_spin_moment_μB_per_formula_unit": 0.18}, "without_it_on_the_same_k_points": {"sizes_of_spin_moments_μB": {"Pu": 4.5}, "net_spin_moment_μB_per_formula_unit": 0.25}, "list_of_orders": [{"order": "the ground state's order (spins opposed in none of the Pu–Pu pairs at 6.43 Å, all at 8.38 Å and none at 10.27 Å)", "energy_meV_per_magnetic_atom": -2.6}, {"order": "spins opposed in all of the Pu–Pu pairs at 6.43 Å, all at 8.38 Å and none at 10.27 Å", "energy_meV_per_magnetic_atom": -2.5}, {"order": "spins opposed in all of the Pu–Pu pairs at 6.43 Å, all at 8.38 Å and all at 10.27 Å", "energy_meV_per_magnetic_atom": -1.6}, {"order": "spins opposed in none of the Pu–Pu pairs at 6.43 Å, all at 8.38 Å and all at 10.27 Å", "energy_meV_per_magnetic_atom": -0.7}, {"order": "parallel spins", "energy_meV_per_magnetic_atom": 0}]}, "ground_state": {"method": "r²SCAN+U", "program": "dft", "energy_above_hull_meV_per_atom": 58}, "notes_on_the_results": {"notes": ["By their coarse meshes of k-points, the list's energies can be several meV off.", "The magnetic order is undecided, since the lowest states are too close to rank with confidence. One of them has a net moment of 4.3 μB per formula unit, and the values are for another. Spins are parallel out to 6.49 Å, and opposed in all of the Pu–Pu pairs at 8.32 Å and in none at 10.27 Å. The spins form alternating (010) layers, 8.3 Å apart. With its spins parallel, the net moment is 4.29 μB per formula unit, which counts the spin outside the spheres too.", "This is the lowest state found from eight collinear starts. The list's distances and energies, per Pu, are from rougher runs with fewer k-points, on the structure relaxed from parallel spins. With the two compared states relaxed and with the full k-points, this state lies 2.7 meV per Pu below parallel spins. The list leaves out further states, from +0.5 up.", "The electrons with a U may settle in several states, and this is the lowest that a search found in this cell.", "The crystal comes out as a metal with its U, which suits insulators: a U favours moments, and an order of charges or orbitals that would open a gap can be missed."]}}